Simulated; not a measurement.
{"film": "amorphous InGaZnO₄ of low density (4.75 g/cm³)", "defect": "a proton", "series": "Protons in whole cells of amorphous In–Ga–Zn oxides, from film to film", "method": "Plane-wave PAW DFT in our DFT code, at the one k-point (¼, ¼, ¼) and at the film's own fixed lattice. r²SCAN found the structures, with the middle of a smooth cutoff at 330 eV in the searches and then at 540 eV. HSE06, DD-PBE0 and HISS are single points at those structures, at 510 eV. DD-PBE0 has 1/ε∞ = 0.337 of exact exchange, by the film's calculated ε∞, and HISS is a double range-separated hybrid. An even number of electrons was relaxed without spin, and then tested for a lower magnetic state in r²SCAN, but not in the hybrids. \"HSE06, relaxed\" has each structure converged again in HSE06. The search alone was at the k-point (½, ½, ½). A site is named by the metals about its O in the perfect film. The proton was relaxed from three starts on every O, and from more on the lower ones, with no anneal of the film. The hydride was relaxed in holes throughout the cell, and again about the lowest. A minimum or a hop wasn't kept if its atoms that move over 0.5 Å are 20 or more, and form a chain across the cell, and so join their own images. A glass can relax for good when it's disturbed. So at low or limiting minima the defect was undone and the film relaxed, and any gain of over 0.05 eV was added back there, and at each minimum that is nearer to that film than to the first. That test can miss a gain, so a low site may still owe some of its depth to one. It can also find a gain that a form hadn't taken, which puts that form too high. At −1, H was also searched throughout the cell as a hydroxyl beside two electrons that metals trap, mostly by drawing two metals together as the O between them made way. That search was at (¼, ¼, ¼), and passed over any form whose undoing left the glass itself lower. Each such form has its own correction for images. It had no hops, so how fast it arises is unknown. Hops between those minima were then tried in rounds, the likeliest to carry the flow first, by nudged elastic bands or from guessed saddles, and each saddle was converged and relaxed down both sides. It gets the lesser of their gains, and lies no lower than either. A converged elastic band also joins its own ends, at its top, and a low one that failed to was run longer, with twice the images. A band can step over a narrow saddle or a gain, or pass through a minimum or a hop that spans the cell, and so may join its ends too low. The search paired only minima whose O lie within 3.5 Å in the perfect film, and tried at most two hops between two O. But the film can shift two O together, so a last stage also allowed pairs whose O lie further apart, and any hop that was guessed to be low. It tried those that were likely to lower the way across, in up to six rounds. The long-range barrier is the top of the lowest way that was found from a site to its own periodic image, over the cell's lowest site, without the zero-point energy. The diffusivity D is that of one defect in equilibrium on the whole periodic network, as the mean of three axes. The search aims at the lowest way in any direction, so D is often that of one channel, which repeats from cell to cell. Rates are from harmonic transition-state theory with quantum modes and no thermal expansion, times Skodje and Truhlar's tunnelling factor for a parabolic barrier. A prefactor is one saddle's rate divided by exp(−barrier/kT), so it includes the zero-point energy, which the barrier leaves out. Every method's rate has r²SCAN's prefactor, in which any other mode within 15 cm⁻¹ of zero counts as 15. The modes are the whole cell's, at the search's settings. A site's share of the time includes its vibrations' free energy, and a rate from the lowest site counts only for that site's share. Only the sites and saddles that matter most were converged at 540 eV, and have their own hybrids and modes. The rest keep the search's energies, moved as those moved on average, though a hybrid can reorder them by a few tenths of an eV. A linear fit of ours, of the hybrids' energies to interatomic distances, then picked any further minima of charge +1 that a hybrid might put under the lowest, and up to three of those were converged too. One was passed over if it lay in another relaxed film, or if its own or a neighbour's undoing showed a gain in r²SCAN, or by that fit one of over half its depth in a hybrid. No value is the fit's. It also picked saddles to converge, where their assumed heights made a hybrid's way across seem too low or too high. A step's free energy is never taken as lower than that of either end. Where unconverged minima more than halved D in that way, the weightiest were converged too. A missed hop would make D too low, and a missed deeper site too high. A real film also has rarer and deeper sites than one cell, and other defects that trap, so fewer defects should move more slowly there. A formation energy has the Fermi level at the same method's conduction edge, with the atoms at rest, counts O from ½O₂ and H from ½H₂, and has Kumagai and Oba's correction for a charge's images, as the mean over the cell's converged structures at that charge. The level is the Fermi level at which the lowest forms that were found at the two charges tie, wherever they lie in the cell. It's counted from that edge, so one in the gap is negative. D at the edge is for the Fermi level at the conduction edge, if the proton freely becomes the cell's lowest hydride or, where that was searched, its lowest hydroxyl beside two trapped electrons, which are assumed not to move. It counts H's own three modes in each. A hydride can in fact hop, which may raise it by several decades where the (+1/−1) level is in the gap, while a lower form at −1 would lower it. In, Ga and Zn count as bonded to O within 2.65, 2.35 and 2.5 Å, and to H within 2.45, 2.2 and 2.25. A bond to O is broken or made if it passes that by 0.15 Å on both sides.", "film's_making": "The film is modelled by 8 cubic, periodic and stoichiometric cells of 168 atoms, with no surface and no hydrogen of their own. A learned potential cooled each from a melt, at 10 K/ps from 1,900 to 700 K, in a swollen box that it then released, which left it less dense, with wider voids. r²SCAN relaxed the cells to zero pressure, though a cube keeps a shear stress of about 1 GPa, and aged them: it put a vacancy (neutral, and +2) or a proton at each O, or a hydride beside each metal atom, relaxed, undid that and relaxed again, and kept any form that was over 0.04 eV lower with no O–O or metal–metal bond. A wider search can still find lower ones. A sputtered or ALD film isn't made so, and its structure may differ.", "known_errors": "In six cells of different compositions, r²SCAN's search went on with more starts at every O and about 70% more hops, but within its limits on which minima it pairs. That moved the barrier by at most 0.04 eV (3%), and D at 300 °C by at most 0.4 of a decade. An anneal by a learned potential, of 32 ps at up to 900 K, then led to a deeper site in two, by 0.12 and 0.18 eV (9 and 15% of the barrier, and about a decade in D), or in all six, by up to 0.5, if changes that span the cell count. In 14 cells the lowest site and the two weightiest saddles were converged again in a cell eight times as large, in r²SCAN at the lower cutoff and with no new search. The heights of 27 saddles moved by 0.12 eV (root mean square; 9% of the mean barrier), and by up to 0.3, while 1 didn't converge. None of those cells was of lowered density. Some of a site's depth in a hybrid may be a gain of the film's that r²SCAN lacks. The remaining tests were of single hops in such films. At the full cutoff and with opposite finite differences, 12 hops' r²SCAN prefactors moved by 0.08 of a decade (root mean square; 20%), but the harmonic approximation itself wasn't tested. At the same structures, 31 r²SCAN barriers differed in VASP by 0.05 eV (root mean square; 6%). Against the RPA at the same structures, 36 barriers of defects with H were on average 12% lower in r²SCAN, and 7 to 8% in HSE06 and DD-PBE0, while HISS's scattered by 12%. For 24 of bare vacancies, the root mean square difference was 5% in HSE06 and DD-PBE0, 10% in r²SCAN and 14% in HISS.", "lab_check": "For H⁺ in crystalline In₂O₃, HSE06's diffusivity at 450 °C was 6 times the measured one, within our bar of 30 times, but its activation energy was 44% (0.21 eV) too high, which misses our bar of 25%. In amorphous InGaZnO₄, HSE06's diffusivity (a geometric mean of eight cells) was off from four measured ones by a factor of 12 (from the logarithms' root mean square), within the bar of 30, being about 12 times too low at 100 °C and 19 times too high at 400. Its activation energy was 54% (0.44 eV) over the slope through those four, which misses the bar of 25%, and the other methods' were 46 to 68% over. The search was widened after the first comparison, in which HSE06 had a factor of 14 and 61%. The four are from one study, by way of a later paper's figure, of films rich in H whose ratio we took to be 1:1:1, and don't lie on one line: deuterium's slope up to 200 °C is 0.89 eV, and H's from 300 °C is 1.29. In crystalline ZnO, where we set no bar as measured slopes disagree, HSE06's diffusivity at 300 °C was about 85 times two measured ones, which traps may lower. Models of films' anneals and transistors' drift that were built on like calculations have missed their tests against measurements.", "cell": {"name": "cell 8", "atoms": "In24 Ga24 Zn24 O96", "side_Å": 13.98, "film's_density_g/cm³": 4.75, "defects_per_cm³": "4e+20"}, "search": "432 relaxations and 411 tried hops (51 of them in the last stage) gave 341 minima and 317 saddles that were kept. Of those, 3 sites and 13 tops were converged at 540 eV and kept, which in r²SCAN at 300 °C have 100% of the defect's time and 65% of the resistance. The main ones are given.", "lowest_sites": [{"site": "O 162 (GaZn2)", "hydrogen": [{"nearest_O_Å": 0.975, "next_O_Å": 2.21, "between_those_O_Å": 3.06, "nearest_O's_metals": "Ga at 1.84 Å (4 O), Zn at 1.93 Å (4 O)", "Bader_charge_e": 0.62}], "film's_change": {"furthest_move": "Zn by 3.15 Å", "move_over_0.5_Å": "1 Zn, 3 O and 1 In", "bonds_broken": "1 In–O and 3 Zn–O", "bonds_made": "3 Zn–O"}, "over_the_lowest_eV": {"r²SCAN": 0.0, "HSE06": 0.0, "DD-PBE0": 0.0, "HISS": 0.0, "HSE06, relaxed": 0.0}, "share_of_the_defect's_time_in_r²SCAN": {"100 °C": "100%", "400 °C": "98%"}}, {"site": "O 154 (In2Zn)", "hydrogen": [{"nearest_O_Å": 0.967, "next_O_Å": 2.54, "between_those_O_Å": 2.93, "nearest_O's_metals": "Zn at 2.02 Å (5 O), In at 2.33 Å (6 O), In at 2.36 Å (6 O)", "Bader_charge_e": 0.59}], "film's_change": {"furthest_move": "O by 1.38 Å", "move_over_0.5_Å": "1 O and 1 Zn", "bonds_broken": "1 Zn–O", "bonds_made": "2 Zn–O"}, "over_the_lowest_eV": {"r²SCAN": 0.17, "HSE06": 0.24, "DD-PBE0": 0.23, "HISS": 0.26, "HSE06, relaxed": 0.25}, "share_of_the_defect's_time_in_r²SCAN": {"100 °C": "0%", "400 °C": "1%"}}], "lowest_way_across_in_r²SCAN": {"steps": 13, "sites": "O 137 (In3Zn), O 95 (GaZn2), O 97 (InZn2), O 151 (InGaZn), O 72 (InGaZn), O 137 (In3Zn)"}, "limiting_steps": [{"step": "the proton moves to another O", "top": "a saddle", "sites": ["In2Zn", "InGaZn2"], "H_moves_Å": 2.13, "film's_change": {"furthest_move": "O by 0.49 Å", "bonds_made": "1 Ga–O"}, "hydrogen": [{"nearest_O_Å": 1.191, "next_O_Å": 1.26, "between_those_O_Å": 2.44, "nearest_O's_metals": "In at 2.09 Å (5 O), Zn at 2.09 Å (4 O), In at 2.24 Å (6 O)", "Bader_charge_e": 0.6}], "atoms_within_3.5_Å_of_the_moving_H_xyz": "H 0.00 0.00 0.00; O -0.11 0.96 -0.70; O 0.35 -1.04 0.62; In 1.56 -0.33 -1.45; In -1.03 1.90 0.92; Ga -0.72 -2.33 -0.28; O -0.23 -1.59 -1.86; O -2.70 0.45 0.85; Zn 0.32 -1.20 2.73; O 2.68 1.28 -0.69; Zn 2.11 -2.23 0.92; Zn -0.57 2.68 -1.79; O -2.30 -2.25 0.81; O 1.38 0.39 3.00; O 0.82 3.12 1.06", "imaginary_wavenumber_cm⁻¹": 911, "over_the_lowest_site_eV": {"r²SCAN": 1.82, "HSE06": 1.9, "DD-PBE0": 1.9, "HISS": 1.97, "HSE06, relaxed": 1.9}, "prefactor_from_r²SCAN's_lowest_site_THz": {"100 °C": 42.0, "200 °C": 18.0, "300 °C": 10.0, "400 °C": 7.3}, "share_of_the_network's_resistance_in_r²SCAN": {"100 °C": "23%", "400 °C": "7%"}}, {"step": "the proton moves to another O, with its O–H bond whole at the top", "top": "a saddle", "sites": ["GaZn2", "Ga2Zn"], "H_moves_Å": 2.71, "film's_change": {"furthest_move": "O by 0.83 Å", "move_over_0.5_Å": "2 O", "bonds_broken": "1 In–O, 1 Ga–O and 1 Zn–O", "bonds_made": "1 Zn–O"}, "hydrogen": [{"nearest_O_Å": 0.974, "next_O_Å": 1.95, "between_those_O_Å": 2.66, "nearest_O's_metals": "Ga at 1.88 Å (4 O), Ga at 2.03 Å (4 O)", "Bader_charge_e": 0.59}], "atoms_within_3.5_Å_of_the_moving_H_xyz": "H 0.00 0.00 0.00; O -0.38 -0.80 -0.41; O 0.10 0.41 1.91; Ga -2.13 -0.61 0.25; Ga 1.32 -1.83 -0.05; Ga 0.45 2.10 1.29; O 2.41 -0.58 -0.82; O -1.04 1.61 -2.26; O -1.18 2.63 0.70; O 1.58 -1.98 1.70; O 2.01 2.29 0.22; Zn 1.70 -0.33 2.70; O -3.21 0.60 -0.65; Zn -1.48 0.43 3.00; O -2.71 -0.58 1.94; Zn 3.30 0.70 0.37; Ga -1.39 2.99 -1.07", "imaginary_wavenumber_cm⁻¹": 441, "over_the_lowest_site_eV": {"r²SCAN": 1.7, "HSE06": 1.79, "DD-PBE0": 1.73, "HISS": 1.74, "HSE06, relaxed": 1.8}, "prefactor_from_r²SCAN's_lowest_site_THz": {"100 °C": 0.69, "200 °C": 0.82, "300 °C": 0.91, "400 °C": 0.97}, "share_of_the_network's_resistance_in_r²SCAN": {"100 °C": "16%", "400 °C": "5%"}}, {"step": "the film rearranges about the defect", "top": "a saddle", "sites": ["InGaZn2"], "H_moves_Å": 1.03, "film's_change": {"furthest_move": "In by 1.83 Å", "move_over_0.5_Å": "2 In, 6 O and 1 Zn", "bonds_broken": "2 In–O", "bonds_made": "4 In–O"}, "hydrogen": [{"nearest_O_Å": 0.976, "next_O_Å": 2.13, "between_those_O_Å": 2.86, "nearest_O's_metals": "Zn at 2.08 Å (4 O), In at 2.11 Å (5 O), Zn at 2.12 Å (4 O)", "Bader_charge_e": 0.59}], "atoms_within_3.5_Å_of_the_moving_H_xyz": "H 0.00 0.00 0.00; O -0.03 -0.42 0.88; O -1.28 1.46 -0.87; In -0.62 1.32 1.92; Zn 1.42 -1.91 0.77; Zn -2.00 -1.22 0.89; O 0.33 -2.67 -0.55; O 1.85 -0.51 -2.01; In -1.48 -0.02 -2.39; O 1.04 2.38 1.16; O -2.41 -1.48 -1.08; O -2.30 0.01 2.38; Ga 1.08 -2.35 -2.18; Zn 2.70 2.11 0.23", "imaginary_wavenumber_cm⁻¹": 70, "over_the_lowest_site_eV": {"r²SCAN": 1.83, "HSE06": 1.95, "DD-PBE0": 1.93, "HISS": 1.95, "HSE06, relaxed": 1.97}, "prefactor_from_r²SCAN's_lowest_site_THz": {"100 °C": 4.5, "200 °C": 5.3, "300 °C": 5.8, "400 °C": 6.2}, "share_of_the_network's_resistance_in_r²SCAN": {"100 °C": "4%", "400 °C": "15%"}}, {"step": "the proton moves to another O, with its O–H bond whole at the top", "top": "a saddle", "sites": ["InGaZn", "In3Zn"], "H_moves_Å": 2.03, "film's_change": {"furthest_move": "In by 1.20 Å", "move_over_0.5_Å": "1 In", "bonds_broken": "1 In–O", "bonds_made": "2 In–O"}, "hydrogen": [{"nearest_O_Å": 1.017, "next_O_Å": 1.7, "between_those_O_Å": 2.71, "nearest_O's_metals": "Ga at 1.89 Å (4 O), Zn at 2.16 Å (4 O), In at 2.40 Å (6 O)", "Bader_charge_e": 0.6}], "atoms_within_3.5_Å_of_the_moving_H_xyz": "H 0.00 0.00 0.00; O 0.47 -0.90 -0.09; O -1.00 1.37 0.14; Zn -1.75 0.21 1.48; O 0.33 0.38 2.29; Zn 1.95 -0.21 1.32; Ga 1.53 -0.74 -1.65; In -1.31 1.14 -1.90; O 0.11 -0.17 -2.74; In -1.40 -2.32 -0.56; O 2.16 1.09 -1.60; O -2.54 -0.58 -1.48; O -2.30 -1.61 1.36; O 3.32 -0.55 0.07", "imaginary_wavenumber_cm⁻¹": 40, "over_the_lowest_site_eV": {"r²SCAN": 1.73, "HSE06": 1.8, "DD-PBE0": 1.76, "HISS": 1.82, "HSE06, relaxed": 1.81}, "prefactor_from_r²SCAN's_lowest_site_THz": {"100 °C": 0.2, "200 °C": 0.21, "300 °C": 0.21, "400 °C": 0.21}, "share_of_the_network's_resistance_in_r²SCAN": {"100 °C": "4%", "400 °C": "4%"}, "sets_the_barrier_in": ["r²SCAN", "HSE06", "HSE06, relaxed"]}, {"step": "the proton moves to another O", "top": "a saddle", "sites": ["InGaZn", "InGaZn"], "H_moves_Å": 1.77, "film's_change": {"furthest_move": "Zn by 0.61 Å", "move_over_0.5_Å": "1 Zn", "bonds_broken": "1 In–O"}, "hydrogen": [{"nearest_O_Å": 1.164, "next_O_Å": 1.27, "between_those_O_Å": 2.4, "nearest_O's_metals": "Ga at 1.94 Å (5 O), Zn at 1.96 Å (4 O), In at 2.26 Å (6 O)", "Bader_charge_e": 0.62}], "atoms_within_3.5_Å_of_the_moving_H_xyz": "H 0.00 0.00 0.00; O 0.10 0.90 0.73; O -0.47 -0.78 -0.88; In -2.05 0.21 0.73; Ga 1.14 1.79 -0.65; Zn 1.23 -1.24 -1.73; O 2.14 0.48 -1.44; O -0.47 2.19 -1.61; O -1.58 -1.44 1.97; Ga -1.72 -0.82 -2.20; Zn 1.15 1.78 2.13; O -3.12 -0.22 -1.10; O 2.69 1.92 0.95", "imaginary_wavenumber_cm⁻¹": 815, "over_the_lowest_site_eV": {"r²SCAN": 1.67, "HSE06": 1.77, "DD-PBE0": 1.79, "HISS": 1.85, "HSE06, relaxed": 1.78}, "prefactor_from_r²SCAN's_lowest_site_THz": {"100 °C": 19.0, "200 °C": 8.8, "300 °C": 5.4, "400 °C": 3.8}, "share_of_the_network's_resistance_in_r²SCAN": {"100 °C": "0%", "400 °C": "3%"}, "sets_the_barrier_in": ["DD-PBE0", "HISS"]}], "long-range_barrier_eV": {"r²SCAN": 1.73, "HSE06": 1.8, "DD-PBE0": 1.79, "HISS": 1.85, "HSE06, relaxed": 1.81}, "its_range_across_methods": {"eV": 0.11, "percent_of_their_mean": 6}, "that_barrier_plus_the_lowest_site's_formation_energy_eV": {"r²SCAN": 0.29, "HSE06": 0.46, "DD-PBE0": 1.08, "HISS": 0.83, "HSE06, relaxed": 0.51}, "level_(+1/−1)_between_the_lowest_forms,_with_H⁻_alone_at_−1,_from_the_conduction_edge_eV": {"r²SCAN": 0.9, "HSE06": 0.8, "DD-PBE0": 0.18, "HISS": 0.47, "HSE06, relaxed": 0.77}, "that_level_with_the_lower_of_H⁻_and_a_hydroxyl_beside_two_trapped_electrons_eV": {"r²SCAN": 0.7, "HSE06": 0.43, "DD-PBE0": -0.2, "HISS": 0.08, "HSE06, relaxed": 0.41}, "methods_agree_on_that_one's_sign": false, "diffusivity": {"100 °C": {"log10_of_D_in_cm²/s": {"r²SCAN": -24.9, "HSE06": -26.3, "DD-PBE0": -26.3, "HISS": -27.1, "HSE06, relaxed": -26.3}, "range_in_decades": 2.2, "log10_of_D_at_the_edge": {"r²SCAN": -24.9, "HSE06": -26.3, "DD-PBE0": -31.6, "HISS": -27.1, "HSE06, relaxed": -26.3}, "proton's_over_deuteron's_in_r²SCAN": 2.0}, "200 °C": {"log10_of_D_in_cm²/s": {"r²SCAN": -20.0, "HSE06": -21.1, "HISS": -21.7}, "range_in_decades": 1.7, "log10_of_D_at_the_edge": {"r²SCAN": -20.0, "HSE06": -21.1, "DD-PBE0": -25.3, "HISS": -21.7}, "proton's_over_deuteron's_in_r²SCAN": 1.6}, "300 °C": {"log10_of_D_in_cm²/s": {"r²SCAN": -16.8, "HSE06": -17.7, "DD-PBE0": -17.8, "HSE06, relaxed": -17.8}, "range_in_decades": 1.5, "log10_of_D_at_the_edge": {"r²SCAN": -16.8, "HSE06": -17.7, "HSE06, relaxed": -17.8}, "proton's_over_deuteron's_in_r²SCAN": 1.5}, "400 °C": {"log10_of_D_in_cm²/s": {"r²SCAN": -14.5, "HSE06": -15.4, "DD-PBE0": -15.4, "HISS": -15.8, "HSE06, relaxed": -15.4}, "range_in_decades": 1.3, "log10_of_D_at_the_edge": {"r²SCAN": -14.5, "HSE06": -15.4, "DD-PBE0": -18.4, "HISS": -15.8, "HSE06, relaxed": -15.4}, "proton's_over_deuteron's_in_r²SCAN": 1.4}}, "Arrhenius_fit_of_D": {"activation_energy_eV": {"r²SCAN": 1.72, "HSE06": 1.82, "DD-PBE0": 1.81, "HISS": 1.88, "HSE06, relaxed": 1.82}, "log10_of_D0_in_cm²/s": {"r²SCAN": -1.6, "HSE06": -1.8, "DD-PBE0": -1.8, "HISS": -1.7, "HSE06, relaxed": -1.8}}, "notes": ["The defect was undone at 59 minima of charge +1, and the film gained under 0.05 eV at each.", "At 1 of the sites and tops that matter the run at the full cutoff failed or moved away, so the search's energy stands in."], "run_times": ["rough r²SCAN relaxations of a search, in our DFT code, 49 runs (168 atoms): 43 to 234 s each on 4 vCPUs (AMD EPYC, Intel Xeon).", "rough r²SCAN searches for saddles, from guesses or nudged elastic bands, with their descents, in our DFT code, 120 runs (169 atoms): 1,038 to 6,908 s each on 4 vCPUs (AMD EPYC, Intel Xeon).", "rough r²SCAN nudged elastic bands with twice the images, and their saddles and descents, in our DFT code, 2 runs (169 atoms): 1,487 to 2,656 s each on 8 vCPUs (AMD EPYC).", "rough r²SCAN searches for saddles, from guesses or nudged elastic bands, with their descents, in our DFT code, 51 runs (169 atoms): 107 to 1,248 s each on 8 vCPUs (AMD EPYC, Intel Xeon).", "rough r²SCAN relaxations of a search, in our DFT code, 16 runs (168 atoms): 30 to 153 s each on 8 vCPUs (AMD EPYC, Intel Xeon).", "r²SCAN relaxation and single point, in our DFT code, 3 runs (169 atoms): 12 to 20 s each on one H200.", "single points in HSE06, DD-PBE0, HISS, with the search for lower states, in our DFT code, 11 runs (169 atoms): 41 to 56 s each on one H200.", "HSE06 relaxation and single point, in our DFT code, 3 runs (169 atoms): 23 to 25 s each on one H200.", "the whole cell's rough r²SCAN force constants, by finite differences, in our DFT code, 12 runs (169 atoms): 128 to 172 s each on one H200.", "r²SCAN saddle search and single point, in our DFT code, 8 runs (169 atoms): 15 to 21 s each on one H200.", "HSE06 saddle search and single point, in our DFT code, 8 runs (169 atoms): 35 to 74 s each on one H200.", "the molecule H₂ in each method, in our DFT code (2 atoms): 55 s on one H200.", "r²SCAN saddle search and single point, in our DFT code, 5 runs (169 atoms): 246 to 460 s each on 8 vCPUs (AMD EPYC, Intel Xeon).", "single points in HSE06, DD-PBE0, HISS, with the search for lower states, in our DFT code, 5 runs (169 atoms): 50 to 75 s each on one H100.", "HSE06 saddle search and single point, in our DFT code, 5 runs (169 atoms): 35 to 46 s each on one H100.", "the whole cell's rough r²SCAN force constants, by finite differences, in our DFT code, 5 runs (169 atoms): 157 to 189 s each on one H100."]}